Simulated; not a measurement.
{"series": "Loss of NHtBu from Mg(NHtBu)Z as a radical, in the gas", "what_changes": "the ligand Z, which stays", "about": "These values are gathered from the members' own records, and the series may have further members that aren't given here. A pair of members is compared in the methods that have both. The methods disagree on it if two put it in opposite orders, each by more than any stated margin, and it's otherwise too close to tell if one is within that margin. Signs are counted likewise. A percentage is null where the mean size is within the margin. Agreement between methods doesn't show that they're right.", "quantities": [{"quantity": "the reaction's enthalpy at 298 K, in kJ/mol", "methods_and_checks": ["Single points, in Gaussian bases, on PBE0-D3(BJ) structures, with shared vibrational and spin–orbit terms. CCSD(T) is in a triple-zeta basis, with MP2's correction to quadruple zeta. A member may never have been made. The check that follows covers only the members that are marked as within it. On 36 measured main-group bond enthalpies (nearly all to H, halogens or alkyls, and none of them to Ga or In), ωB97M-V is off by a mean of 10 kJ/mol (3.1%), and passes the marks that were set beforehand."], "members": [{"member": "MgCp(NHtBu) (Z = Cp)", "ωB97M-V": 331.2, "PBE0-D3(BJ)": 303.3, "r²SCAN-D4": 297.9, "ωB97M(2)": 316.6, "CCSD(T)": 327.3}, {"member": "MgCl(NHtBu) (Z = Cl)", "ωB97M-V": 327.2, "PBE0-D3(BJ)": 302.3, "r²SCAN-D4": 297.6, "ωB97M(2)": 314.8, "CCSD(T)": 327.4}, {"member": "Mg(NHtBu)2 (Z = NHtBu, tert-butylamido)", "ωB97M-V": 333.6, "PBE0-D3(BJ)": 304.7, "r²SCAN-D4": 299.3, "ωB97M(2)": 320.0, "CCSD(T)": 331.5}], "agreement": {"margin": 4.0, "all methods": {"on_each_member's_sign": {"agree": 3, "disagree": 0}, "on_each_pair's_order": {"agree": 0, "disagree": 0, "too_close_to_tell": 3}}, "PBE0-D3(BJ) against ωB97M-V": {"on_each_member's_sign": {"agree": 3, "disagree": 0}, "on_each_pair's_order": {"agree": 0, "disagree": 0, "too_close_to_tell": 3}, "mean_difference": -27.2, "mean_absolute_difference_as_percent_of_the_mean_size": 8.2, "mean_absolute_difference_in_changes_between_members_as_percent_of_their_mean_size": 62.5}, "r²SCAN-D4 against ωB97M-V": {"on_each_member's_sign": {"agree": 3, "disagree": 0}, "on_each_pair's_order": {"agree": 0, "disagree": 0, "too_close_to_tell": 3}, "mean_difference": -32.4, "mean_absolute_difference_as_percent_of_the_mean_size": 9.8, "mean_absolute_difference_in_changes_between_members_as_percent_of_their_mean_size": 73.4}, "ωB97M(2) against ωB97M-V": {"on_each_member's_sign": {"agree": 3, "disagree": 0}, "on_each_pair's_order": {"agree": 1, "disagree": 0, "too_close_to_tell": 2}, "mean_difference": -13.5, "mean_absolute_difference_as_percent_of_the_mean_size": 4.1, "mean_absolute_difference_in_changes_between_members_as_percent_of_their_mean_size": 34.4}, "CCSD(T) against ωB97M-V": {"on_each_member's_sign": {"agree": 3, "disagree": 0}, "on_each_pair's_order": {"agree": 1, "disagree": 0, "too_close_to_tell": 2}, "mean_difference": -1.93, "mean_absolute_difference_as_percent_of_the_mean_size": 0.6, "mean_absolute_difference_in_changes_between_members_as_percent_of_their_mean_size": 64.1}}}, {"quantity": "the length of the bond that breaks, in Å", "methods_and_checks": ["Relaxed in PBE0-D3(BJ), in the DFT code. On 33 measured gas-phase bond lengths, PBE0-D3(BJ) is off by a mean of 0.009 Å (0.5%), and passes the marks that were set beforehand."], "members": [{"member": "MgCp(NHtBu) (Z = Cp)", "PBE0-D3(BJ)": 1.898}, {"member": "MgCl(NHtBu) (Z = Cl)", "PBE0-D3(BJ)": 1.884}, {"member": "Mg(NHtBu)2 (Z = NHtBu, tert-butylamido)", "PBE0-D3(BJ)": 1.898}]}]}